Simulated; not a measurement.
{"formula": "NbCoNi2", "space_group": "P4/mmm", "property": "relaxed structure and formation energy", "method": {"name": "r²SCAN", "program": "dft", "known_error": "On alloys and other crystals with few anions or none in our tests, it missed measured formation enthalpies by 0.05 eV per atom and volumes by 1.5% on average. Its competing phases and elements may have used any of our builds. Put on one zero, their energies agreed within 0.13 meV per atom in nine of ten, but about one magnetic run in fifty ended in another state."}, "notes": ["A learned potential took the relaxation's first steps, and DFT finished it. No distortion of lower symmetry was looked for, except any that an order of spins or orbitals brings, so the crystal may be unstable against one.", "The hull is built from a list of measured and predicted phases of these elements, in the same method. Most of those were relaxed by a learned potential and then loosely by DFT, which in a few left the potential's cell as it was.", "In our tests the cohesive energies of 22 transition metals missed by 0.4 eV per atom on average, and a compound carries its elements' errors in proportion.", "The states at the Fermi level are averaged over about 0.1 eV.", "The formation energy is relative to bcc Nb, ferromagnetic fcc Co (lower in r²SCAN than its usual form) and ferromagnetic fcc Ni.", "r²SCAN puts the magnetic metals Cr, Fe and Co too low in energy beside many of their compounds, so one that has been made can seem unstable, most of all where that element is among its competing phases. In our tests, the formation energies of CoSb, Co₂P, Zr₂Co, HfCo₂, FeGe, FeSi and Cr₃Si lay about 0.1 to 0.2 eV per atom above measured ones, but those of Pt's alloys with Cr or Fe (CrPt₃, FePt, FePt₃ and Fe₃Pt) lay about as far below."], "structure": {"cell": {"a": 3.565, "c": 3.746}, "sites": [["Nb", "1a", 0, 0, 0], ["Co", "1c", 0.5, 0.5, 0], ["Ni", "2e", 0, 0.5, 0.5]], "relaxed_in": "r²SCAN", "before_relaxation": {"source": "a calculated one from the Alexandria database", "space_group": "P4/mmm", "cell": {"a": 3.601, "c": 3.803}, "sites": [["Nb", "1a", 0, 0, 0], ["Co", "1c", 0.5, 0.5, 0], ["Ni", "2e", 0, 0.5, 0.5]]}}, "values": {"formation_energy_eV_per_atom": -0.159, "energy_above_hull_meV_per_atom": 50, "cohesive_energy_eV_per_atom": 5.28, "band_gap_eV": 0.0, "states_at_fermi_level_per_eV_per_atom": 0.15, "unenhanced_sommerfeld_coefficient_mJ_per_K2_per_mol_of_atoms": 0.35, "density_g_per_cm3": 9.39, "volume_Å3_per_atom": 11.9, "magnetic_order": "none", "dimensions_of_bonding": 3, "is_polar": false, "nearest_neighbours_Å": {"Nb–Co": 2.52, "Ni–Ni": 2.52}, "neighbours": {"Nb": "4 Co at 2.52 Å and 8 Ni at 2.59 Å [cuboctahedron]", "Co": "4 Nb at 2.52 Å and 8 Ni at 2.59 Å [cuboctahedron]", "Ni": "4 Ni at 2.52 Å, 4 Nb at 2.59 Å and 4 Co at 2.59 Å [cuboctahedron]"}, "shortest_distances_of_other_pairs_Å": {"Nb–Nb": 3.57, "Co–Co": 3.57}, "lowest_mixture_of_other_formulas": [{"formula": "NbNi3", "space_group": "Pmmn", "share_of_atoms": 0.667, "formation_energy_eV_per_atom": -0.281, "structure_is_from": "the Materials Project"}, {"formula": "NbCo", "space_group": "Pm-3m", "share_of_atoms": 0.167, "formation_energy_eV_per_atom": -0.127, "structure_is_from": "the Materials Project"}, {"formula": "Co", "share_of_atoms": 0.167}], "energy_above_that_mixture_meV_per_atom": 50}, "notes_on_the_results": {"notes": ["Another structure of this formula, one built by analogy with a form of TaCoNi₂, in space group Amm2, lies 36 meV per atom below the crystal. That structure has a formation energy of −0.195 eV per atom and 12.0 Å³ per atom, and is listed with 8 atoms in its primitive cell. On its own mesh of k-points, that structure's gap is zero in r²SCAN.", "No lower state came from starting with parallel or opposed spins.", "Its electrons could fill whole bands, but these overlap the next by at least 1.68 eV."]}, "run_times": {"relaxation_and_ground_state": ["The learned potential PET-OMat, first guess at the structure, which DFT may not use (4 atoms): 8 s on 4 vCPUs (Intel Xeon).", "r²SCAN single point, 11 runs: from 5 s (4 atoms, 1,024 k-points, light settings) to 25 s (8 atoms, 448 k-points, spin-polarised, light settings) on 4 vCPUs, summing to 1.9 min.", "r²SCAN relaxation (4 atoms, 768 k-points, 6 steps): 12 s on 4 vCPUs (Intel Xeon).", "r²SCAN relaxation (4 atoms, 4,356 k-points, 4 steps): 10 s on 16 vCPUs (AMD EPYC).", "r²SCAN single point with band energies (4 atoms, 896 k-points, bands at 382 k-points): 9 s on 4 vCPUs (Intel Xeon).", "Together these used 12 vCPU-minutes."]}}